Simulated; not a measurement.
{"material": "β-Al₀.₇₅In₀.₂₅GaO₃/β-Al₁.₅Ga₀.₅O₃ on β-Al₀.₅Ga₁.₅O₃(−201)", "family": "junctions of β-Ga₂O₃'s alloys", "design": {"substrate": "beta-Al0.5Ga1.5O3", "face": "-201", "first": "beta-Al0.75In0.25GaO3", "second": "beta-Al1.5Ga0.5O3"}, "junction": "β-Al₀.₇₅In₀.₂₅GaO₃/β-Al₁.₅Ga₀.₅O₃ on β-Al₀.₅Ga₁.₅O₃(−201)", "structure": "β-gallia", "substrate": "β-Al₀.₅Ga₁.₅O₃", "face": "(−201)", "method": {"program": "dft", "version": "0.2.0 for most permittivities and relaxations of superlattices", "settings": "PAW at 520 eV. Each layer is relaxed in r²SCAN as a strained bulk crystal. Its band edges are those of a dielectric-dependent hybrid, which is PBE0 with its share of exact exchange set once to the inverse of the layer's electronic permittivity in r²SCAN. r²SCAN adds the shifts from a finer k-mesh and from spin–orbit coupling. The potentials at the atoms of an r²SCAN superlattice line up the two layers, whose middles are held while the interfaces relax, and the barriers are the mean of its two interfaces'."}, "check_against_measurements": {"summary": "The barrier for electrons was compared with 10 measured junctions of β-(Al,Ga)₂O₃ on β-Ga₂O₃ (Bhuiyan et al., 2020, 2021 and 2023; Wakabayashi et al., 2018), each a valence offset from photoemission plus measured gaps, with up to 52% Al, which was rounded to eighths. Its mean error was 0.07 eV in a value and 0.12 eV in a change between two junctions, but nine of the ten come from one laboratory and are uncertain by 0.15 to 0.2 eV, and four are on (100), which isn't offered here since its calculated value depends by up to 0.2 eV on where the alloy's cell is cut. The barrier for holes, on which the type of alignment rests, failed its check, and the face's effect, alloys with In or more Al, other substrates and the gaps are unchecked.", "properties": {"barrier for electrons": {"bar": "met", "least_change_taken_as_resolved": "0.2 eV"}}, "failed": {"barrier for holes": "an error in a change of 0.133 eV, against a bar of 0.06 and 0.125 for predicting no change"}}, "warnings": "An alloy is one small ordered cell, the interfaces are undoped, and the atoms don't vibrate. Whether a layer could be grown, or would relax its strain, separate or take another structure, is untested.", "definitions": "The barrier for electrons is the second layer's conduction edge less the first's, and that for holes is the first's valence edge less the second's. Of the four methods, the last is the result, and the only one that the check against measurements speaks of. The substrate only sets the lattice in the plane. Strain is positive under tension, against a lattice that in an alloy is interpolated linearly between calculated ones.", "barriers_from_the_first_layer_into_the_second_eV": {"r²SCAN": {"electrons": 0.649, "holes": 0.231}, "HSE06": {"electrons": 0.619, "holes": 0.268}, "dielectric-dependent hybrid": {"electrons": 0.726, "holes": 0.464}, "that hybrid with spin–orbit coupling": {"electrons": 0.726, "holes": 0.463}}, "calculated_alignment": "straddling (type I)", "layers": [{"material": "β-Al₀.₇₅In₀.₂₅GaO₃", "is_an_ordered_model_of_an_alloy": true, "strains_along_the_cell_vectors_in_the_plane_percent": [-1.28, -0.99], "principal_strains_in_the_plane_percent": [-1.28, -0.99], "strain_along_the_growth_percent": 0.88, "mean_bonds_A": {"In–O": 2.125, "Al–O": 1.94, "Ga–O in tetrahedra": 1.842}, "electronic_permittivity_r2scan": 3.49, "share_of_exact_exchange": 0.287, "orbitals_of_the_edges_r2scan": {"valence": {"O 2p": 0.979, "Ga 4p": 0.006}, "conduction": {"O 2s": 0.294, "O 2p": 0.074, "In 5s": 0.152, "Al 3s": 0.119, "Ga 4s": 0.343, "Ga 4p": 0.011}}, "gap_eV": {"r²SCAN": 3.381, "HSE06": 4.491, "dielectric-dependent hybrid": 5.601, "that hybrid with spin–orbit coupling": 5.602}, "structure_before_relaxing_A": {"symbols": ["O", "O", "O", "O", "O", "O", "O", "O", "O", "O", "O", "O", "In", "Al", "Al", "Al", "Ga", "Ga", "Ga", "Ga"], "cell": [[14.598322, 0.0, 0.0], [0.0, 3.007, 0.0], [3.443209, 0.0, 4.704385]], "positions": [[3.272686, 0.0, 1.020852], [10.571847, 1.5035, 1.020852], [12.947105, 0.0, 1.034965], [5.647944, 1.5035, 1.034965], [8.153218, 0.0, 1.246662], [15.452379, 1.5035, 1.246662], [9.888313, 0.0, 3.457723], [2.589152, 1.5035, 3.457723], [5.094426, 0.0, 3.66942], [12.393587, 1.5035, 3.66942], [14.768845, 0.0, 3.683533], [7.469684, 1.5035, 3.683533], [4.984089, 0.0, 0.028226], [12.28325, 1.5035, 0.028226], [13.057442, 0.0, 4.676159], [5.758281, 1.5035, 4.676159], [14.610108, 0.0, 1.811188], [7.310947, 1.5035, 1.811188], [3.431422, 0.0, 2.893197], [10.730583, 1.5035, 2.893197]]}, "structure_after_relaxing_A": {"symbols": ["O", "O", "O", "O", "O", "O", "O", "O", "O", "O", "O", "O", "In", "Al", "Al", "Al", "Ga", "Ga", "Ga", "Ga"], "cell": [[14.598322, 0.0, 0.0], [0.0, 3.007, 0.0], [3.438463, 0.0, 4.713251]], "positions": [[3.088301, -0.0, 1.050791], [10.623911, 1.5035, 0.940592], [12.883231, -0.0, 1.000894], [5.709595, 1.5035, 1.228892], [8.284738, 0.0, 1.202531], [15.387336, 1.5035, 1.24353], [10.065451, 0.0, 3.362074], [2.497488, 1.5035, 3.511565], [4.968555, -0.0, 3.791501], [12.50933, 1.5035, 3.714741], [14.774888, -0.0, 3.70681], [7.302343, 1.5035, 3.65933], [5.003748, 0.0, -0.003113], [12.267909, 1.5035, -0.020957], [13.136319, 0.0, 4.688535], [5.616277, 1.5035, 4.723009], [14.532326, -0.0, 1.837214], [7.416849, 1.5035, 1.808651], [3.359668, -0.0, 2.90575], [10.93958, 1.5035, 2.780167]]}}, {"material": "β-Al₁.₅Ga₀.₅O₃", "is_an_ordered_model_of_an_alloy": true, "strains_along_the_cell_vectors_in_the_plane_percent": [1.91, 2.21], "principal_strains_in_the_plane_percent": [1.91, 2.21], "strain_along_the_growth_percent": -1.3, "mean_bonds_A": {"Al–O": 1.952, "Al–O in tetrahedra": 1.783, "Ga–O in tetrahedra": 1.849}, "electronic_permittivity_r2scan": 3.18, "share_of_exact_exchange": 0.314, "orbitals_of_the_edges_r2scan": {"valence": {"O 2p": 0.976, "Al 3p": 0.011}, "conduction": {"O 2s": 0.3, "O 2p": 0.08, "Al 3s": 0.277, "Al 3p": 0.014, "Ga 4s": 0.328}}, "gap_eV": {"r²SCAN": 4.261, "HSE06": 5.378, "dielectric-dependent hybrid": 6.791, "that hybrid with spin–orbit coupling": 6.791}, "structure_before_relaxing_A": {"symbols": ["O", "O", "O", "O", "O", "O", "O", "O", "O", "O", "O", "O", "Al", "Al", "Al", "Al", "Al", "Ga", "Al", "Ga"], "cell": [[14.598322, 0.0, 0.0], [0.0, 3.007, 0.0], [3.303268, 0.0, 4.519707]], "positions": [[3.242319, 0.0, 0.980777], [10.54148, 1.5035, 0.980777], [12.916318, 0.0, 0.994336], [5.617157, 1.5035, 0.994336], [8.116134, 0.0, 1.197722], [15.415295, 1.5035, 1.197722], [9.785456, 0.0, 3.321985], [2.486295, 1.5035, 3.321985], [4.985272, 0.0, 3.525372], [12.284433, 1.5035, 3.525372], [14.659271, 0.0, 3.538931], [7.36011, 1.5035, 3.538931], [4.983249, 0.0, 0.027118], [12.28241, 1.5035, 0.027118], [12.918341, 0.0, 4.492589], [5.61918, 1.5035, 4.492589], [14.556231, 0.0, 1.740087], [7.25707, 1.5035, 1.740087], [3.345359, 0.0, 2.77962], [10.64452, 1.5035, 2.77962]]}, "structure_after_relaxing_A": {"symbols": ["O", "O", "O", "O", "O", "O", "O", "O", "O", "O", "O", "O", "Al", "Al", "Al", "Al", "Al", "Ga", "Al", "Ga"], "cell": [[14.598322, 0.0, 0.0], [0.0, 3.007, 0.0], [3.406111, 0.0, 4.515587]], "positions": [[3.259738, -0.0, 1.01648], [10.627415, 1.5035, 0.944037], [13.019596, 0.0, 0.917111], [5.612834, 1.5035, 0.965994], [8.207339, 0.0, 1.146687], [15.421788, 1.5035, 1.209119], [9.797094, -0.0, 3.3689], [2.582644, 1.5035, 3.306468], [4.984837, -0.0, 3.598476], [12.391599, 1.5035, 3.549593], [14.744694, 0.0, 3.499107], [7.377017, 1.5035, 3.57155], [4.926134, -0.0, 0.033638], [12.319213, 1.5035, -0.013476], [13.078299, 0.0, 4.48195], [5.685219, 1.5035, 4.529064], [14.609784, 0.0, 1.700887], [7.295832, 1.5035, 1.701969], [3.394649, 0.0, 2.8147], [10.7086, 1.5035, 2.813618]]}}], "superlattice": {"thicknesses_A": {"β-Al₀.₇₅In₀.₂₅GaO₃": 14.1, "β-Al₁.₅Ga₀.₅O₃": 13.5}, "atoms_held": [1, 4, 7, 10, 13, 16, 19, 22, 25, 28, 31, 34, 37, 40, 43, 46, 49, 52, 55, 58, 61, 64, 67, 70, 73, 76, 79, 82, 85, 88, 91, 94, 97, 100, 103, 106, 109, 112, 115, 118], "structure_before_relaxing_A": {"symbols": ["O", "O", "O", "O", "O", "O", "O", "O", "O", "O", "O", "O", "O", "O", "O", "O", "O", "O", "O", "O", "O", "O", "O", "O", "O", "O", "O", "O", "O", "O", "O", "O", "O", "O", "O", "O", "In", "In", "In", "Al", "Al", "Al", "Al", "Al", "Al", "Al", "Al", "Al", "Ga", "Ga", "Ga", "Ga", "Ga", "Ga", "Ga", "Ga", "Ga", "Ga", "Ga", "Ga", "O", "O", "O", "O", "O", "O", "O", "O", "O", "O", "O", "O", "O", "O", "O", "O", "O", "O", "O", "O", "O", "O", "O", "O", "O", "O", "O", "O", "O", "O", "O", "O", "O", "O", "O", "O", "Al", "Al", "Al", "Al", "Al", "Al", "Al", "Al", "Al", "Al", "Al", "Al", "Al", "Al", "Al", "Ga", "Ga", "Ga", "Al", "Al", "Al", "Ga", "Ga", "Ga"], "cell": [[14.598322, 0.0, 0.0], [0.0, 3.007, 0.0], [5.9354, 0.0, 27.686514]], "positions": [[3.088301, 0.0, 1.050791], [6.526764, 0.0, 5.764042], [9.965227, 0.0, 10.477293], [10.623911, 1.5035, 0.940592], [14.062374, 1.5035, 5.653843], [2.902515, 1.5035, 10.367094], [12.883231, 0.0, 1.000894], [1.723372, 0.0, 5.714145], [5.161835, 0.0, 10.427396], [5.709595, 1.5035, 1.228892], [9.148058, 1.5035, 5.942143], [12.586521, 1.5035, 10.655394], [8.284738, 0.0, 1.202531], [11.723201, 0.0, 5.915782], [15.161664, 0.0, 10.629033], [0.789014, 1.5035, 1.24353], [4.227477, 1.5035, 5.956781], [7.66594, 1.5035, 10.670032], [10.065451, 0.0, 3.362074], [13.503914, 0.0, 8.075325], [16.942377, 0.0, 12.788576], [2.497488, 1.5035, 3.511565], [5.935951, 1.5035, 8.224816], [9.374414, 1.5035, 12.938067], [4.968555, 0.0, 3.791501], [8.407018, 0.0, 8.504752], [11.845481, 0.0, 13.218003], [12.50933, 1.5035, 3.714741], [15.947793, 1.5035, 8.427992], [4.787934, 1.5035, 13.141243], [14.774888, 0.0, 3.70681], [3.615029, 0.0, 8.420061], [7.053492, 0.0, 13.133312], [7.302343, 1.5035, 3.65933], [10.740806, 1.5035, 8.372581], [14.179269, 1.5035, 13.085832], [10.939148, 0.0, 27.683401], [8.442211, 0.0, 4.710138], [11.880674, 0.0, 9.423389], [18.203309, 1.5035, 27.665557], [1.10805, 1.5035, 4.692294], [4.546513, 1.5035, 9.405545], [13.136319, 0.0, 4.688535], [16.574782, 0.0, 9.401786], [5.414923, 0.0, 14.115037], [5.616277, 1.5035, 4.723009], [9.05474, 1.5035, 9.43626], [12.493203, 1.5035, 14.149511], [14.532326, 0.0, 1.837214], [3.372467, 0.0, 6.550465], [6.81093, 0.0, 11.263716], [7.416849, 1.5035, 1.808651], [10.855312, 1.5035, 6.521902], [14.293775, 1.5035, 11.235153], [3.359668, 0.0, 2.90575], [6.798131, 0.0, 7.619001], [10.236594, 0.0, 12.332252], [10.93958, 1.5035, 2.780167], [14.378043, 1.5035, 7.493418], [3.218184, 1.5035, 12.206669], [13.575127, 0.0, 15.156233], [16.981238, 0.0, 19.67182], [5.789027, 0.0, 24.187407], [6.344482, 1.5035, 15.08379], [9.750593, 1.5035, 19.599377], [13.156704, 1.5035, 24.114964], [8.736663, 0.0, 15.056864], [12.142774, 0.0, 19.572451], [15.548885, 0.0, 24.088038], [15.928223, 1.5035, 15.105747], [4.736012, 1.5035, 19.621334], [8.142123, 1.5035, 24.136921], [3.924406, 0.0, 15.28644], [7.330517, 0.0, 19.802027], [10.736628, 0.0, 24.317614], [11.138855, 1.5035, 15.348872], [14.544966, 1.5035, 19.864459], [17.951077, 1.5035, 24.380046], [5.514161, 0.0, 17.508653], [8.920272, 0.0, 22.02424], [12.326383, 0.0, 26.539827], [12.898033, 1.5035, 17.446221], [16.304144, 1.5035, 21.961808], [19.710255, 1.5035, 26.477395], [15.300226, 0.0, 17.738229], [18.706337, 0.0, 22.253816], [7.514126, 0.0, 26.769403], [8.108666, 1.5035, 17.689346], [11.514777, 1.5035, 22.204933], [14.920888, 1.5035, 26.72052], [10.461761, 0.0, 17.63886], [13.867872, 0.0, 22.154447], [17.273983, 0.0, 26.670034], [17.692406, 1.5035, 17.711303], [6.500195, 1.5035, 22.22689], [9.906306, 1.5035, 26.742477], [15.241523, 0.0, 14.173391], [4.049312, 0.0, 18.688978], [7.455423, 0.0, 23.204565], [8.03628, 1.5035, 14.126277], [11.442391, 1.5035, 18.641864], [14.848502, 1.5035, 23.157451], [8.795366, 0.0, 18.621703], [12.201477, 0.0, 23.13729], [15.607588, 0.0, 27.652877], [16.000608, 1.5035, 18.668817], [19.406719, 1.5035, 23.184404], [2.279108, 1.5035, 0.013477], [10.326851, 0.0, 15.84064], [13.732962, 0.0, 20.356227], [17.139073, 0.0, 24.871814], [17.611221, 1.5035, 15.841722], [6.41901, 1.5035, 20.357309], [9.825121, 1.5035, 24.872896], [13.710038, 0.0, 16.954453], [17.116149, 0.0, 21.47004], [5.923938, 0.0, 25.985627], [6.425667, 1.5035, 16.953371], [9.831778, 1.5035, 21.468958], [13.237889, 1.5035, 25.984545]]}, "structure_after_relaxing_A": {"symbols": ["O", "O", "O", "O", "O", "O", "O", "O", "O", "O", "O", "O", "O", "O", "O", "O", "O", "O", "O", "O", "O", "O", "O", "O", "O", "O", "O", "O", "O", "O", "O", "O", "O", "O", "O", "O", "In", "In", "In", "Al", "Al", "Al", "Al", "Al", "Al", "Al", "Al", "Al", "Ga", "Ga", "Ga", "Ga", "Ga", "Ga", "Ga", "Ga", "Ga", "Ga", "Ga", "Ga", "O", "O", "O", "O", "O", "O", "O", "O", "O", "O", "O", "O", "O", "O", "O", "O", "O", "O", "O", "O", "O", "O", "O", "O", "O", "O", "O", "O", "O", "O", "O", "O", "O", "O", "O", "O", "Al", "Al", "Al", "Al", "Al", "Al", "Al", "Al", "Al", "Al", "Al", "Al", "Al", "Al", "Al", "Ga", "Ga", "Ga", "Al", "Al", "Al", "Ga", "Ga", "Ga"], "cell": [[14.598322, 0.0, 0.0], [0.0, 3.007, 0.0], [5.9354, 0.0, 27.686514]], "positions": [[3.076649, -0.0, 1.090031], [6.526764, 0.0, 5.764042], [9.980275, 0.0, 10.47354], [10.677147, 1.5035, 0.958788], [14.062374, 1.5035, 5.653843], [2.888468, 1.5035, 10.41554], [12.927068, 0.0, 0.987871], [1.723372, 0.0, 5.714145], [5.179827, 0.0, 10.40732], [5.708929, 1.5035, 1.247755], [9.148058, 1.5035, 5.942143], [12.611804, 1.5035, 10.68248], [8.313772, -0.0, 1.232694], [11.723201, 0.0, 5.915782], [15.152648, 0.0, 10.616668], [0.796137, 1.5035, 1.279044], [4.227477, 1.5035, 5.956781], [7.675546, 1.5035, 10.671311], [10.078018, -0.0, 3.373743], [13.503914, 0.0, 8.075325], [16.709494, -0.0, 12.889096], [2.500192, 1.5035, 3.52677], [5.935951, 1.5035, 8.224816], [9.386599, 1.5035, 12.909268], [4.979753, -0.0, 3.798032], [8.407018, 0.0, 8.504752], [11.916684, 0.0, 13.188439], [12.529248, 1.5035, 3.714077], [15.947793, 1.5035, 8.427992], [4.674152, 1.5035, 13.116029], [14.781486, -0.0, 3.722305], [3.615029, 0.0, 8.420061], [7.009925, -0.0, 13.128533], [7.306144, 1.5035, 3.663839], [10.740806, 1.5035, 8.372581], [14.329589, 1.5035, 13.15156], [10.903064, -0.0, 27.720634], [8.442211, 0.0, 4.710138], [11.896061, -0.0, 9.441884], [18.255137, 1.5035, 27.671066], [1.10805, 1.5035, 4.692294], [4.553313, 1.5035, 9.435103], [13.142503, -0.0, 4.706131], [16.574782, 0.0, 9.401786], [5.350779, 0.0, 14.069245], [5.623611, 1.5035, 4.737054], [9.05474, 1.5035, 9.43626], [12.595965, 1.5035, 14.106393], [14.545994, -0.0, 1.869481], [3.372467, 0.0, 6.550465], [6.815024, 0.0, 11.253823], [7.422464, 1.5035, 1.815984], [10.855312, 1.5035, 6.521902], [14.323812, 1.5035, 11.282212], [3.366921, -0.0, 2.93887], [6.798131, 0.0, 7.619001], [10.268081, 0.0, 12.328722], [10.951962, 1.5035, 2.804559], [14.378043, 1.5035, 7.493418], [3.022269, 1.5035, 12.297051], [13.586779, 0.0, 15.117634], [16.981238, 0.0, 19.67182], [5.773401, -0.0, 24.191532], [6.302052, 1.5035, 15.071011], [9.750593, 1.5035, 19.599377], [13.174804, 1.5035, 24.070485], [8.699994, -0.0, 15.062408], [12.142774, 0.0, 19.572451], [15.533979, -0.0, 24.100032], [15.948373, 1.5035, 15.059242], [4.736012, 1.5035, 19.621334], [8.118457, 1.5035, 24.11506], [3.913381, 0.0, 15.263936], [7.330517, 0.0, 19.802027], [10.748674, -0.0, 24.33928], [11.128951, 1.5035, 15.31406], [14.544966, 1.5035, 19.864459], [17.941641, 1.5035, 24.378258], [5.505889, -0.0, 17.505554], [8.920272, 0.0, 22.02424], [12.573835, 0.0, 26.455576], [12.895437, 1.5035, 17.429704], [16.304144, 1.5035, 21.961808], [19.688069, 1.5035, 26.49911], [15.292197, 0.0, 17.726672], [18.706337, 0.0, 22.253816], [7.436957, -0.0, 26.802659], [8.092628, 1.5035, 17.689285], [11.514777, 1.5035, 22.204933], [15.0481, 1.5035, 26.74985], [10.455804, 0.0, 17.624071], [13.867872, 0.0, 22.154447], [17.319089, 0.0, 26.675439], [17.687309, 1.5035, 17.702579], [6.500195, 1.5035, 22.22689], [9.740567, 1.5035, 26.676341], [15.267831, 0.0, 14.12182], [4.049312, 0.0, 18.688978], [7.439031, 0.0, 23.1899], [7.991021, 1.5035, 14.122713], [11.442391, 1.5035, 18.641864], [14.845791, 1.5035, 23.126357], [8.790541, 0.0, 18.604277], [12.201477, 0.0, 23.13729], [15.683783, -0.0, 27.70537], [15.995087, 1.5035, 18.652451], [19.406719, 1.5035, 23.184404], [2.171278, 1.5035, 0.052905], [10.312501, 0.0, 15.809422], [13.732962, 0.0, 20.356227], [17.133557, -0.0, 24.880734], [17.612022, 1.5035, 15.825765], [6.41901, 1.5035, 20.357309], [9.795909, 1.5035, 24.824575], [13.704303, 0.0, 16.92102], [17.116149, 0.0, 21.47004], [5.886903, -0.0, 25.99232], [6.412847, 1.5035, 16.935281], [9.831778, 1.5035, 21.468958], [13.443432, 1.5035, 25.903392]]}}, "run_times": ["r²SCAN relaxation of a strained layer in the DFT code, 2 runs (20 atoms): 23 to 36 s each on 16 vCPUs (AMD EPYC).", "r²SCAN bands and permittivity of a strained layer in the DFT code, 2 runs (20 atoms): 30 to 82 s each on 16 vCPUs (AMD EPYC, Intel Xeon).", "r²SCAN, HSE06, dielectric-dependent hybrid and spin–orbit levels of a strained layer in the DFT code, 2 runs (20 atoms): 27 to 91 s each on 16 vCPUs (AMD EPYC, Intel Xeon).", "r²SCAN relaxation of the superlattice (120 atoms): 54 s on 16 vCPUs (AMD EPYC)."]}